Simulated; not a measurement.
{"formula": "BaBiO3", "space_group": "C2/m", "property": "pair of antisites", "of": {"defect": "Ba and Bi on each other's sites", "charge": 0}, "method": {"name": "r²SCAN supercell, relaxed in a fixed cell", "program": "dft", "known_error": "It wasn't checked against measurement; in seven tests a larger cell changed it by up to 0.34 eV, and may change it by more where the two atoms aren't neighbours or leave their sites."}, "notes": ["Two nearby atoms of unlike elements, from among Ba and Bi, were exchanged in a supercell of 60 atoms that repeats every 10.6 Å, and all atoms were relaxed in the fixed cell.", "Only the neutral defect was calculated, though in a crystal with a gap a charged one may cost less.", "An element's sites are numbered in the order in which the structure lists them.", "The values leave out spin–orbit coupling."], "caution": "The crystal's structure or ground state is in some doubt; see the notes after the results.", "structure": {"cell": {"a": 10.641, "b": 6.15, "c": 6.207, "beta": 125.33}, "sites": [["Ba", "4i", 0.2489, 0, 0.7425], ["Bi", "2a", 0, 0, 0], ["Bi", "2d", 0, 0.5, 0.5], ["O", "4i", 0.2606, 0, 0.1886], ["O", "8j", 0.0396, 0.2577, 0.3011]], "relaxed_in": "r²SCAN", "starting_structure": "a measured one from the Crystallography Open Database"}, "values": {"energy_to_exchange_two_nearby_atoms_eV": 1.86}, "ground_state": {"method": "r²SCAN", "program": "dft", "energy_above_hull_meV_per_atom": 0, "magnetic_order": "none"}, "notes_on_the_results": {"notes": ["The cheapest pair is Ba–Bi1 (3.76 Å), whose exchange takes 1.86 eV.", "The mean distance to the atoms that were nearest to each site goes from 2.80 to 2.43 Å with Bi on Ba's site and from 2.30 to 2.50 Å with Ba on Bi1's site. The distances that shorten by 0.4 Å or more, to under 3.6 Å, are 2 Bi–O from 2.81 to 2.21 Å, 2 Bi–O from 2.84 to 2.32 Å and 2 O–O from 3.66 to 2.92 Å. Besides, 2 O move by 0.6 Å.", "The crystal's gap in r²SCAN is 0.29 eV, and the swap leaves no level deep in it, and no free electrons or holes.", "A learned potential (PET-OMat) gave DFT its first guesses, and found no other low minimum by pushing the atoms around this pair, leaving aside any in which it goes back. Also relaxed: Ba–Bi1 (3.80 Å), 0.06 eV higher. Further pairs were relaxed only with that potential, which puts Ba–Bi2 (3.75 Å) and Ba–Bi2 (3.84 Å) higher, though it can misrank them.", "The remaining notes are on the crystal's structure and ground state.", "In r²SCAN, a gap as narrow as this crystal's is often half the real one, or less."]}, "run_times": {"this_property": ["The learned potential PET-OMat, relaxations of a supercell with an antisite pair (60 atoms, 4 defect positions): 43 s on 16 vCPUs (AMD EPYC).", "r²SCAN relaxation in a fixed cell, 3 runs (60 atoms, 12 k-points): from 2.3 min (5 steps) to 11 min (16 steps) on 16 vCPUs, summing to 16 min.", "r²SCAN single point, 6 runs (60 atoms): from 65 s to 2.4 min (both of those: 36 k-points) on 16 vCPUs, summing to 12 min.", "r²SCAN single point, 2 runs (10 atoms): 3 s (72 k-points) and 7 s (6×6×6 k-mesh) on 4 vCPUs (AMD EPYC).", "Together these used 7.5 vCPU-hours.", "Its runs, timed or not, include those on the perfect crystal."]}}